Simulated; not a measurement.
{"formula": "LaY2S4", "space_group": "Cmcm", "property": "band gap", "method": {"name": "HSE06, without phonons or spin–orbit coupling", "program": "dft", "known_error": "In our tests HSE06 closed several narrow gaps, of up to 0.3 eV, and an optical one of 0.75 eV. A zero can also be false where the real crystal has a lower symmetry."}, "notes": ["The calculation keeps the crystal's symmetry, so it could miss a gap that needs orbitals or charges to order, or atoms to pair."], "values": {"band_gap_eV": 0.0}, "structure": {"cell": {"a": 3.917, "b": 13.004, "c": 13.231}, "sites": [["La", "4c", 0, 0.1212, 0.25], ["Y", "8f", 0, 0.3694, 0.0665], ["S", "4a", 0, 0, 0], ["S", "4c", 0, 0.4582, 0.25], ["S", "8f", 0, 0.2716, 0.6186]], "relaxed_in": "r²SCAN", "starting_structure": "a calculated one from the Alexandria database"}, "ground_state": {"method": "r²SCAN", "program": "dft", "energy_above_hull_meV_per_atom": 9, "band_gap_eV": 0.0, "magnetic_order": "none"}, "run_times": {"this_property": ["HSE06 single point with band energies (14 atoms, 40 k-points, bands at 6 k-points): 3.8 min on 16 vCPUs (AMD EPYC)."]}}